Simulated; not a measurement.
{"formula": "Cs2Nb3F9", "space_group": "C2/m", "property": "magnetic ground state among collinear orders", "method": {"name": "r²SCAN", "program": "dft", "known_error": "On insulators without a U in our tests, it told rightly whether a magnet has a net moment or is an antiferromagnet in 124 of 135, missed measured ordered moments by 0.4 μB on average, and gave an order to 9 of 22 that really have none. Its competing phases and elements may have used any of our builds. Put on one zero, their energies agreed within 0.13 meV per atom in nine of ten, but about one magnetic run in fifty ended in another state."}, "notes": ["The gap of a halide in r²SCAN is typically 25 to 35% too narrow, by our tests."], "values": {"magnetic_order": "none", "kind_of_order_is_decided_in_this_method": true, "net_moment_μB_per_formula_unit": 0.0}, "structure": {"cell": {"a": 9.308, "b": 15.577, "c": 8.56, "beta": 117.28}, "sites": [["Cs", "8j", 0.1188, 0.1593, 0.3083], ["Nb", "4i", 0.3884, 0, 0.1458], ["Nb", "8j", 0.1463, 0.4116, 0.1493], ["F", "4g", 0, 0.3087, 0], ["F", "4i", 0.1822, 0, 0.6802], ["F", "4i", 0.2606, 0, 0.2878], ["F", "8j", 0.0349, 0.4027, 0.3135], ["F", "8j", 0.1987, 0.1825, 0.687], ["F", "8j", 0.2205, 0.0957, 0.9942]], "relaxed_in": "r²SCAN", "starting_structure": "a calculated one from the Alexandria database"}, "ground_state": {"method": "r²SCAN", "program": "dft", "energy_above_hull_meV_per_atom": 0}, "notes_on_the_results": {"notes": ["No moments survive from a start with parallel spins."]}}